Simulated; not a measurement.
{"property": "how strain changes a point defect's energies", "host": "fluorite-type NiSi2", "formula": "NiSi2", "defect": "Ta on a site of Ni", "symbol": "Ta_Ni", "method": "Plane-wave PAW DFT, in a supercell of 96 sites with 6×6×6 k-points, Methfessel–Paxton smearing of 0.2 eV and the defect's own symmetry, at 0 K and without vibrations, dispersion or spin–orbit coupling. It started on that site and was rattled and relaxed, and no other site was searched. PBEsol relaxed the atoms to 0.005 eV/Å without strain, and to 0.01 at each strain of the series. r²SCAN and RPBE each moved the atoms again, without strain. Each method has its own lattice and elastic constants, and its cutoff's middle is 390 eV in PBEsol, 570 eV in r²SCAN and 390 eV in RPBE. Each relaxed cell was searched for lower electronic states of that symmetry. A strained one starts from the unstrained structure and magnetic order, so another form may come lower under strain. Dipoles come from the stress less the perfect supercell's, averaged over the defect's own symmetry.", "known_error": "On about 4×4×4 k-points the main method (PBEsol, or RPBE in Fe, Co and Ni) missed 63 measured volumes of solutes and vacancies in elemental metals by just over 25% of their mean size on average, with every clear sign right, which narrowly fails a mark that was set beforehand. It was worst in iron and for both vacancies that were checked, whose contractions came out about twice the measured ones. No compound was checked. The series' departures from straight lines depend on the k-mesh, and are unsure.", "definitions": "Strain and stress are positive in tension. The conventional cell's a lies along x and its b in the plane of x and y, and tensors are listed as xx, yy, zz, yz, xz and xy. The elastic dipole is minus the formation energy's slope in the strain, with the atoms' chemical potentials fixed. The relaxation volume is that energy's slope in the pressure, where 1 Å³ is 6.24 meV/GPa. It's the crystal's change of volume at a fixed number of sites. An atom's listed neighbours are only its nearest, and may leave out bonds that are over about a tenth longer. Under biaxial strain the crystal is a film on the named plane with a free face, and under uniaxial stress a bar along the named direction with free sides, both by linear elasticity.", "notes": [], "host_crystal": {"space_group": "Fm-3m", "a_b_c_Å": {"PBEsol": [5.39, 5.39, 5.39], "r²SCAN": [5.386, 5.386, 5.386], "RPBE": [5.479, 5.479, 5.479]}, "volume_per_atom_Å3": {"PBEsol": 13.05, "r²SCAN": 13.02, "RPBE": 13.7}, "bulk_modulus_GPa": {"PBEsol": 160, "r²SCAN": 162, "RPBE": 138}, "elastic_constants_in_PBEsol_GPa": {"C11": 198, "C12": 141, "C44": 81}}, "structure_in_PBEsol": {"point_group_within_0.04_Å": "m-3m", "in_words": "One Ta has 8 Si at 2.49 Å, and lies on a site of Ni, which in the perfect crystal has 8 neighbours at a mean 2.33 Å.", "nearest_atoms_Å": ["Ta 0.00 0.00 0.00", "Si 1.44 1.44 1.44", "Si -1.44 1.44 -1.44", "Si -1.44 -1.44 1.44", "Si -1.44 -1.44 -1.44", "Si 1.44 1.44 -1.44", "Si 1.44 -1.44 1.44", "Si 1.44 -1.44 -1.44", "Si -1.44 1.44 1.44"]}, "Bader_charges_and_volumes_in_PBEsol": "Ta +0.40 e and 15.6 Å³; the perfect host's Ni -0.98 e and 13.4 Å³; the perfect host's Si +0.49 e and 12.9 Å³", "elastic_dipole_eV": {"PBEsol": [13.6, 13.6, 13.6, 0.0, 0.0, 0.0], "r²SCAN": [15.9, 15.9, 15.9, 0.0, 0.0, 0.0], "RPBE": [12.7, 12.7, 12.7, 0.0, 0.0, 0.0]}, "relaxation_volume_Å3": {"PBEsol": 13.6, "r²SCAN": 15.7, "RPBE": 14.8}, "slopes_of_the_formation_energy": {"meV_per_%_of_biaxial_strain": {"(0 0 1)": {"PBEsol": -78, "r²SCAN": -97, "RPBE": -74}}, "meV_per_%_of_strain_under_uniaxial_stress": {"[1 0 0]": {"PBEsol": -23, "r²SCAN": -29, "RPBE": -22}}}, "agreement_of_the_methods": "Each of the defect's volumes and slopes has 3 methods. Of the 3 that aren't close to zero, they agree on every sign, and their range is a median 24% of the largest size.", "series_in_PBEsol": {"hydrostatic_pressure": {"volume_change_%": [-1.5, 0.0, 1.5], "pressure_GPa": [2.49, 0.0, -2.32], "defect": {"change_in_formation_energy_meV": [208, 0, -200], "mean_distance_from_Ta_to_its_8_nearest_Si_Å": [2.474, 2.489, 2.503]}}, "biaxial_strain_on_(0 0 1)": {"strain_%": [-2.0, -1.0, 0.0, 1.0, 2.0], "stress_GPa": [-3.0, -1.44, 0.0, 1.37, 2.76], "volume_change_per_unit_strain": 0.57, "defect": {"change_in_formation_energy_meV": [222, 100, 0, -59, -105], "mean_distance_from_Ta_to_its_8_nearest_Si_Å": [2.479, 2.483, 2.489, 2.496, 2.502]}}, "uniaxial_stress_along_[1 0 0]": {"strain_%": [-1.0, 0.0, 1.0], "stress_GPa": [-0.8, 0.0, 0.81], "volume_change_per_unit_strain": 0.17, "defect": {"change_in_formation_energy_meV": [30, 0, -15], "mean_distance_from_Ta_to_its_8_nearest_Si_Å": [2.487, 2.489, 2.491]}}}, "run_times": ["PBEsol relaxation, in the DFT code (96 atoms): 38 s on 16 vCPUs (AMD EPYC).", "PBEsol relaxation and search for lower states of the perfect supercell, in the DFT code (96 atoms): 55 s on 16 vCPUs (AMD EPYC).", "PBEsol relaxation and search for lower states, in the DFT code (96 atoms): 407 s on 16 vCPUs (AMD EPYC).", "PBEsol relaxations and searches for lower states under strain of the perfect supercell, in the DFT code, 3 runs (96 atoms): 97 to 246 s each on 16 vCPUs (AMD EPYC).", "PBEsol relaxations and searches for lower states under strain, in the DFT code, 3 runs (96 atoms): 446 to 1,331 s each on 16 vCPUs (AMD EPYC, Intel Xeon).", "r²SCAN relaxation and search for lower states of the perfect supercell, in the DFT code (96 atoms): 91 s on 16 vCPUs (AMD EPYC).", "r²SCAN relaxation and search for lower states, in the DFT code (96 atoms): 462 s on 16 vCPUs (AMD EPYC).", "RPBE relaxation and search for lower states of the perfect supercell, in the DFT code (96 atoms): 55 s on 16 vCPUs (AMD EPYC).", "RPBE relaxation and search for lower states, in the DFT code (96 atoms): 114 s on 16 vCPUs (AMD EPYC)."]}